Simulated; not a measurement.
{"formula": "Sc4TiPt5", "space_group": "P4/mmm", "property": "Bader charges", "method": {"name": "r²SCAN, with Bader's analysis of the density", "program": "our DFT code", "known_error": "In our tests on over 100 crystals, our DFT code's and VASP's mean charges of an element differed by 0.01 e in the median, and by about 0.3 e at most, in perchlorates, where our DFT code's match a calculation with all the electrons."}, "notes": ["Sites are numbered by element in the order of the structure's list, and are given only where an element's atoms differ by 0.05 e or more.", "A Bader charge is not an oxidation state: in a salt it's usually smaller, and in an alloy it also counts how the atoms share the space.", "Our own script averages the atoms' charges, and gives any maximum of the density on a bond between two like atoms of a non-metal or metalloid to those atoms.", "Electrons between the atoms, as in an electride, count as an atom's unless the density has a maximum there.", "The values leave out spin–orbit coupling."], "structure": {"cell": {"a": 3.261, "c": 16.322}, "sites": [["Sc", "2g", 0, 0, 0.1956], ["Sc", "2g", 0, 0, 0.3983], ["Ti", "1a", 0, 0, 0], ["Pt", "1d", 0.5, 0.5, 0.5], ["Pt", "2h", 0.5, 0.5, 0.0889], ["Pt", "2h", 0.5, 0.5, 0.2958]], "relaxed_in": "r²SCAN", "starting_structure": "a calculated one from the Alexandria database"}, "values": {"mean_charges_e": {"Sc": 1.68, "Ti": 1.6, "Pt": -1.66}, "charges_of_unlike_sites_e": {"Pt1": -1.68, "Pt2": -1.62, "Pt3": -1.69}, "mean_basin_volumes_Å3": {"Sc": 10.1, "Ti": 9.4, "Pt": 24.7}}, "ground_state": {"method": "r²SCAN", "program": "our DFT code", "energy_above_hull_meV_per_atom": 58, "magnetic_order": "none"}, "run_times": {"this_property": ["Our DFT code, r²SCAN single point with Bader charges (10 atoms, 484 k-points): 28 s on 4 vCPUs (AMD EPYC)."]}}